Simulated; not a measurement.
{"material": "amorphous Sn₃₉In₃₈Hf₂₃ oxide", "family": "amorphous oxide semiconductors", "design": {"base": "In", "second": "Sn", "second_percent": 39, "third": "Hf", "third_percent": 23, "fourth": null, "fourth_percent": 0}, "nominal_atomic_percent": {"Hf": 8.19, "In": 13.52, "O": 64.41, "Sn": 13.88}, "method": "One cell of this glass, which learned potentials quenched from the melt and DFT then relaxed. One cell's values scatter about the glass's. Springs kept the hot anions from pairing. So fast a quench leaves more disorder than a real glass has, and the composition may really crystallise or unmix. VASP then calculated the cells in r²SCAN+rVV10 at one k-point, without spin. A cell counts as relaxed if no force is over 0.15 eV/Å. A learned potential proposes how the ions follow a strain or a field, and directions in which it slides are pinned. That can leave one cell's modulus a fifth too high. The moduli are Voigt's averages, an upper bound. Neighbours are counted within 1.32 times the cation's usual distance to its three nearest anions, and their means are over the cations. The mean bond length averages each kind of bond's median. The formation energy is from the elements' crystals and molecules, whose runs had their own cutoff and k-meshes, with no correction. The electrons' responses are plain r²SCAN's. ε∞ is from our DFT code, by perturbation theory on a 3×3×3 mesh, with the cells as VASP had relaxed them. The ions' part of κ is VASP's, with Born charges from a finite field at one k-point. The spectrum is VASP's, of independent electrons on a 3×3×3 mesh, with the empty bands raised by HSE06's shift. Tauc's line is fitted where α is 30,000 to 200,000 per cm, and no gap is given where it ends well below the cells' lowest transitions. The index is at 633 nm, from our DFT code's ε∞, with that spectrum's dispersion.", "check_against_measurements": {"summary": "Against measurements on dense films and bulk glasses of oxides and oxynitrides, this method's mean error, and its root-mean-square error in a change, were: density 1% low and 5% (45 cases); Young's modulus 18% low and 21% (29 cases); index 1% high and 3% (34 cases); dielectric constant κ 3% low and 37% (76 cases); Tauc gap 13% low and 23% (31 cases, and 1 with no value). Over amorphous materials of all sorts, they were 1% high and 2% for 50 bond lengths, and 1% high and 13% for 53 coordination numbers. No formation energy or thermal conductivity was compared. Those cases had ε∞ from VASP's finite field at one k-point, so the index and κ with our DFT code's ε∞ haven't been compared with measurements.", "properties": {"density": {"bar": "met", "least_change_taken_as_resolved": "12%"}, "Young's modulus": {"bar": "missed, with an error in a change of 21% (23% among films), against a bar of 11% and 64% for predicting no change", "least_change_taken_as_resolved": "26%"}, "refractive index": {"bar": "missed, with an error in a change of 4.1% among films, against a bar of 3.5% and 19% for predicting no change", "least_change_taken_as_resolved": "7%"}, "dielectric constant κ": {"bar": "missed, with an error in a change of 37% (45% among films), against a bar of 15% and 90% for predicting no change", "least_change_taken_as_resolved": "57%"}, "mean bond length": {"bar": "missed, with an error in a change of 2.7% among films, against a bar of 2% and 22% for predicting no change", "least_change_taken_as_resolved": "4%"}, "mean coordination number": {"bar": "missed, with an error in a change of 13% (15% among films), against a bar of 10% and 69% for predicting no change", "least_change_taken_as_resolved": "17%"}}}, "atoms_in_the_cell": {"Hf": 9, "In": 14, "O": 67, "Sn": 14}, "density_g_per_cm3": 7.295, "youngs_modulus_gpa": 111.312, "mean_coordination": 6.027, "mean_bond_length_angstrom": 2.12, "formation_energy_ev_per_atom": -2.257, "static_dielectric_constant": 20.583, "refractive_index": 2.108, "bulk_modulus_gpa": 106.825, "shear_modulus_gpa": 41.962, "electronic_dielectric_constant": 4.266, "hse06_gap_between_levels_at_gamma_ev": 2.671, "failures": [], "structure_from_the_learned_potential": {"cubic_cell_side_angstrom": 11.084, "positions_angstrom": {"Hf": [[9.711, 0.926, 1.705], [9.271, 3.573, 5.128], [6.205, 1.357, 0.841], [3.65, 7.993, 4.021], [10.274, 4.182, 8.295], [5.74, 7.0, 0.701], [8.367, 6.315, 2.978], [4.345, 10.538, 6.397], [2.622, 5.042, 1.185]], "In": [[2.435, 8.02, 10.014], [2.502, 4.54, 8.845], [3.852, 9.87, 1.21], [9.024, 6.649, 6.088], [0.322, 8.931, 1.736], [6.973, 8.92, 5.704], [8.207, 7.278, 9.363], [0.576, 6.311, 3.47], [6.306, 3.999, 9.091], [4.714, 2.826, 6.649], [6.002, 4.06, 3.181], [1.363, 2.194, 6.587], [9.566, 0.227, 4.668], [5.784, 9.526, 9.311]], "O": [[6.564, 6.071, 10.013], [5.102, 9.158, 4.815], [2.766, 9.594, 5.537], [10.671, 7.867, 6.444], [1.154, 4.28, 4.533], [7.748, 4.432, 4.09], [4.45, 8.446, 10.584], [0.564, 4.615, 1.912], [4.374, 10.725, 8.477], [8.472, 2.518, 1.669], [4.64, 1.112, 5.221], [3.22, 6.583, 8.102], [10.193, 2.252, 3.737], [9.055, 5.465, 1.062], [8.846, 9.926, 6.074], [5.134, 8.618, 7.464], [6.424, 2.274, 7.703], [7.168, 8.658, 10.668], [4.189, 3.147, 8.91], [0.313, 10.952, 5.875], [7.405, 7.362, 7.36], [1.907, 6.802, 5.253], [1.036, 6.929, 1.32], [9.713, 0.439, 8.068], [1.87, 1.602, 4.463], [6.522, 5.595, 2.024], [1.955, 9.389, 0.423], [1.853, 0.676, 9.987], [1.319, 8.777, 8.273], [1.752, 5.97, 10.316], [6.383, 10.736, 6.48], [4.284, 5.678, 0.476], [2.936, 5.954, 3.124], [4.497, 3.655, 4.569], [5.856, 10.477, 1.574], [10.111, 1.221, 10.713], [2.882, 3.227, 2.446], [7.931, 0.339, 0.433], [9.722, 9.854, 0.748], [8.386, 10.921, 2.965], [4.475, 6.486, 5.309], [8.36, 1.736, 5.593], [9.907, 6.131, 9.533], [7.324, 10.967, 9.04], [8.936, 4.761, 6.842], [9.576, 8.998, 8.994], [10.587, 3.854, 10.569], [10.04, 7.55, 2.75], [0.947, 2.962, 8.652], [0.696, 5.426, 7.727], [6.561, 3.144, 11.003], [2.852, 3.935, 6.663], [0.534, 1.758, 1.507], [2.343, 3.538, 10.907], [3.065, 1.215, 7.215], [11.014, 10.725, 3.082], [7.34, 7.809, 1.976], [8.443, 3.684, 9.227], [4.583, 0.811, 10.963], [10.584, 2.967, 6.593], [3.159, 11.084, 2.849], [9.898, 5.52, 4.387], [4.476, 8.038, 2.198], [7.747, 7.347, 4.628], [5.553, 2.143, 2.552], [5.63, 4.823, 7.311], [1.785, 8.72, 3.326]], "Sn": [[7.741, 0.836, 7.28], [1.61, 10.569, 4.211], [7.691, 9.647, 1.52], [0.831, 2.226, 10.615], [10.912, 5.775, 0.19], [8.542, 3.732, 0.136], [9.135, 10.732, 9.931], [2.997, 5.017, 4.95], [10.517, 9.713, 7.306], [1.391, 7.154, 7.129], [5.146, 6.687, 7.22], [0.918, 2.945, 3.061], [3.559, 1.256, 9.278], [3.829, 1.778, 3.542]]}}, "structure_relaxed_by_dft": {"cubic_cell_side_angstrom": 11.063, "positions_angstrom": {"Hf": [[9.667, 0.971, 1.719], [9.266, 3.588, 5.116], [6.158, 1.361, 0.825], [3.643, 7.971, 4.009], [10.26, 4.204, 8.278], [5.733, 6.995, 0.71], [8.363, 6.304, 2.971], [4.323, 10.498, 6.427], [2.695, 4.889, 1.153]], "In": [[2.372, 7.956, 10.11], [2.518, 4.517, 8.773], [3.844, 9.874, 1.193], [9.034, 6.665, 6.07], [0.294, 8.969, 1.733], [6.981, 8.935, 5.641], [8.191, 7.263, 9.339], [0.61, 6.357, 3.436], [6.294, 4.003, 9.056], [4.703, 2.801, 6.634], [6.001, 4.042, 3.176], [1.339, 2.127, 6.578], [9.551, 0.244, 4.677], [5.76, 9.476, 9.295]], "O": [[6.586, 6.04, 10.014], [5.085, 9.147, 4.802], [2.747, 9.538, 5.552], [10.683, 7.883, 6.423], [1.15, 4.273, 4.504], [7.734, 4.447, 4.096], [4.421, 8.378, 10.566], [0.637, 4.663, 1.871], [4.403, 10.743, 8.496], [8.445, 2.573, 1.676], [4.647, 1.087, 5.232], [3.232, 6.539, 8.047], [10.165, 2.264, 3.705], [9.058, 5.481, 1.061], [8.851, 9.91, 6.078], [5.049, 8.608, 7.458], [6.426, 2.284, 7.689], [7.138, 8.628, 10.663], [4.191, 3.127, 8.872], [0.333, 10.952, 5.898], [7.362, 7.369, 7.339], [1.94, 6.788, 5.246], [0.95, 7.058, 1.171], [9.699, 0.444, 8.082], [1.868, 1.596, 4.446], [6.54, 5.569, 2.011], [1.95, 9.441, 0.439], [1.771, 0.636, 9.877], [1.308, 8.75, 8.325], [1.806, 5.855, 10.321], [6.371, 10.7, 6.501], [4.337, 5.603, 0.486], [2.91, 5.932, 3.084], [4.486, 3.629, 4.549], [5.84, 10.458, 1.564], [10.069, 1.224, 10.709], [2.901, 3.173, 2.431], [7.901, 0.374, 0.46], [9.675, 9.85, 0.752], [8.365, 10.915, 2.979], [4.498, 6.453, 5.25], [8.343, 1.745, 5.591], [9.901, 6.121, 9.487], [7.294, 10.951, 9.049], [8.921, 4.78, 6.829], [9.545, 8.983, 8.992], [10.556, 3.842, 10.548], [10.015, 7.563, 2.78], [0.93, 2.966, 8.623], [0.705, 5.441, 7.701], [6.522, 3.138, 10.969], [2.832, 3.89, 6.626], [0.52, 1.778, 1.491], [2.398, 3.404, 10.862], [3.049, 1.166, 7.201], [10.992, 10.726, 3.09], [7.322, 7.8, 1.989], [8.423, 3.68, 9.202], [4.489, 0.813, 10.996], [10.563, 2.972, 6.574], [3.156, 11.028, 2.876], [9.908, 5.515, 4.361], [4.462, 8.018, 2.182], [7.732, 7.333, 4.617], [5.555, 2.116, 2.558], [5.611, 4.813, 7.276], [1.749, 8.668, 3.334]], "Sn": [[7.724, 0.84, 7.283], [1.603, 10.533, 4.223], [7.672, 9.64, 1.537], [0.803, 2.197, 10.564], [10.906, 5.756, 0.168], [8.49, 3.772, 0.132], [9.095, 10.717, 9.931], [2.99, 4.995, 4.929], [10.518, 9.705, 7.327], [1.425, 7.17, 7.117], [5.151, 6.683, 7.162], [0.922, 2.951, 3.045], [3.511, 1.258, 9.283], [3.836, 1.739, 3.558]]}}, "run_times": ["r²SCAN response to a field in our DFT code, 4 runs (101 to 104 atoms): 34 to 42 s each on one H100."]}